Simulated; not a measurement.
{"formula": "CaAlSiO4F", "space_group": "C2/c", "property": "point defect", "of": {"defect": "N on O's site", "site": ["O", "8f", 0.0981, 0.2054, 0.6113]}, "method": {"name": "HSE06 supercell at one k-point, with the atoms held where r²SCAN left them after a search in PBEsol, and corrected for its size", "program": "VASP 6.6.1, with our DFT code for the band gap and the permittivities, and pydefect 0.10.1 for the correction", "known_error": "Only two deep acceptors' levels were checked, which were 0.06 and 0.13 eV deeper than measured."}, "notes": ["Only the nearest neighbours are listed, so longer bonds may be left out.", "The remaining notes are on the crystal's structure and ground state.", "The gap in r²SCAN is typically 20 to 30% too narrow, by our tests."], "caution": "Some of these results are doubtful; see the notes after them.", "structure": {"cell": {"a": 6.445, "b": 8.503, "c": 6.923, "beta": 114.81}, "sites": [["Ca", "4e", 0, 0.3356, 0.25], ["Al", "4a", 0, 0, 0], ["Si", "4e", 0, 0.6855, 0.25], ["O", "8f", 0.0981, 0.2054, 0.6113], ["O", "8f", 0.196, 0.4345, 0.9075], ["F", "4e", 0, 0.0676, 0.25]], "relaxed_in": "r²SCAN", "starting_structure": "a measured one from the Crystallography Open Database"}, "values": {"host_band_gap_eV": 7.27, "stable_charges": [3, 2, 1, 0, -1], "transition_levels": [{"charges": "+3/+2", "above_valence_band_eV": 0.12, "below_conduction_band_eV": 7.15}, {"charges": "+2/+1", "above_valence_band_eV": 1.45, "below_conduction_band_eV": 5.82}, {"charges": "+1/0", "above_valence_band_eV": 1.62, "below_conduction_band_eV": 5.65}, {"charges": "0/-1", "above_valence_band_eV": 2.84, "below_conduction_band_eV": 4.43}]}, "ground_state": {"method": "r²SCAN", "program": "our DFT code", "energy_above_hull_meV_per_atom": 0, "magnetic_order": "none"}, "notes_on_the_results": {"notes": ["Charges from +3 to −1 were calculated, in a supercell of 80 atoms whose images lie 9.8 Å apart. There, at one mean-value k-point, away from Γ, VASP relaxed 15 defect structures with PBEsol, and then, with r²SCAN, the best at each charge that the defect held. A relaxation stops, often at its first step in the second functional, once it is predicted to gain under 4 meV more in the first or 8 meV in the second, and that gain is counted. One that runs out of steps may have up to 50 meV left. The size correction (after Kumagai and Oba) uses a static permittivity of 7.2 to 12.4 by axis. Of two sites it is on the one that is lowest at a charge of −1, by 0.02 eV in PBEsol. Its other charges were started only there, and on another site its levels may differ.", "VASP then ran HSE06 on five of the defect's structures and on the perfect cell, with the atoms held. Those are the states that were stable in r²SCAN or might become so, and the hybrid hasn't tested any other charge. The valence-band top is the perfect cell's highest level, moved by r²SCAN's step from its k-point to the true top, and the gap of 7.3 eV is HSE06's by our DFT code.", "As the Fermi level rises through the gap, the defect's charge goes from +3 to +2, then +1, then 0, then −1. (+3/+2) lies 0.12 eV above the valence-band top and 7.15 eV below the conduction-band bottom. (+2/+1) lies 1.45 eV above the valence-band top and 5.82 eV below the conduction-band bottom. (+1/0) lies 1.62 eV above the valence-band top and 5.65 eV below the conduction-band bottom. (0/−1) lies 2.84 eV above the valence-band top and 4.43 eV below the conduction-band bottom.", "Counting from the valence-band top, the study from r²SCAN's energies, in the same gap, has (+3/+2) at 0.11 eV; (+2/+1) at 1.34 eV; (+1/0) at 1.41 eV; (0/−1) at 2.94 eV.", "At a charge of −1, it has 1 Si at 1.65 Å, 1 Al at 1.86 Å and 2 Ca at 2.29 to 2.37 Å, where O had 1 Si at 1.64 Å, 1 Al at 1.91 Å and 2 Ca at 2.38 to 2.56 Å. At a charge of 0, with one unpaired electron and 77% of the atoms' spin on one N, it has 1 Si at 1.72 Å, 1 Al at 1.93 Å and 2 Ca at 2.51 Å, where O had 1 Si at 1.64 Å, 1 Al at 1.91 Å and 2 Ca at 2.38 to 2.56 Å. At a charge of +1, it has 1 O at 1.59 Å, 1 Si at 1.75 Å and 1 Al at 1.90 Å, where O had 1 Si at 1.64 Å, 1 Al at 1.91 Å and 1 Ca at 2.38 Å (of which 1 Ca is now 3.09 Å away), and lies 0.7 Å off the site. At a charge of +2, with one unpaired electron and 94% of the atoms' spin on one N and one O, it has 1 O at 1.38 Å, 1 Si at 1.78 Å and 1 Al at 1.97 Å, where O had 1 Si at 1.64 Å, 1 Al at 1.91 Å and 1 Ca at 2.38 Å (of which 1 Ca is now 2.92 Å away), and lies 0.5 Å off the site, and one Si atom has moved 1.0 Å away from the defect's site. At a charge of +3, it has 1 O at 1.25 Å and 1 Al at 2.00 Å, where O had 1 Si at 1.64 Å, 1 Al at 1.91 Å and 1 Ca at 2.38 Å (of which 1 Ca is now 3.23 Å away and 1 Si is now 1.86 Å away), and lies 0.7 Å off the site, and one Si atom has moved 1.0 Å away from the defect's site.", "At a charge of +3, HSE06 leaves a force of 1.2 eV/Å, net of any in the perfect cell, on an atom, so that state might gain up to some tenths of an eV by relaxing.", "That near the valence-band top, and at so high a charge, (+3/+2) may not lie in the gap at all, given the error of the correction for the cell's size.", "The charge +1 is stable by only 0.09 eV, which is within this method's error, so it may not be stable at all. In the study in r²SCAN, the last hole at a charge of +3 is bound hardly more deeply, if at all, than one that traps itself in the perfect crystal, which gains 0.91 eV with its self-interaction avoided. So it may belong or pass to the host, and that charge may not be stable. HSE06 often makes so wide a gap too narrow, by a few tenths of an eV or, in the widest, by over 2 eV, so levels may lie further from one edge or both than is given, and one just inside the true gap may be missed."]}, "run_times": {"this_property": ["Our DFT code, r²SCAN single point (16 atoms, 63 k-points): 8 s on 4 vCPUs (AMD EPYC).", "Our DFT code, HSE06 single point (16 atoms, 30 k-points): 19 s on 16 vCPUs (AMD EPYC).", "Our DFT code, r²SCAN single point with band energies (16 atoms, 135 k-points, bands at 4 k-points): 17 s on 4 vCPUs (AMD EPYC).", "Our DFT code, r²SCAN DFPT Γ-point phonons, permittivity and Born charges with their ground state (16 atoms, 63 k-points, further k-points of its own for the field's response): 32 s on 16 vCPUs (AMD EPYC).", "pydefect, finite-size charge corrections, 21 runs: 1 to 4 s each on 4 vCPUs, summing to 48 s.", "Its runs, timed or not, include those on the perfect crystal, and the semilocal search for the defect's structures."]}}